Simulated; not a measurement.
{"formula": "KAuPaTe3", "space_group": "Cmcm", "property": "refractive index and optical absorption", "method": {"name": "r²SCAN+rVV10 by independent particles, moved to HSE06's gap, without excitons, local fields, phonons or spin–orbit coupling", "program": "dft", "known_error": "We have no test on magnets, and in our tests on 54 other crystals with direct gaps over 1.2 eV, it missed the refractive index measured below the gap by 3% on average."}, "notes": ["Spin–orbit coupling, which is left out, splits a partly filled f shell, and may change the gap and this spectrum markedly.", "The onsets share the error of HSE06's gap. We have no test on such magnets, and in our tests on four magnetic dioxides of actinides HSE06 missed the measured gap by 0.3 eV on average.", "The remaining notes are on the crystal's structure and ground state.", "Few compounds of Pa have been made, so a missing competing phase is likelier than usual.", "A partly filled 5f shell has several states in r²SCAN, and a calculation can end in one that is up to 0.1 eV per atom above the lowest, with another gap and another ranking of the magnetic orders.", "With moments on an open 5f shell, the gap in r²SCAN+rVV10 was typically one to two thirds of HSE06's in our tests, both without spin–orbit coupling, which may narrow them.", "With spin–orbit coupling a gap in r²SCAN+rVV10 is usually too narrow, so it needn't be nearer the real one than the gap without.", "r²SCAN+rVV10 can choose the wrong magnetic order, or give one to a crystal that really has none."], "caution": "Some of these results are doubtful; see the notes after them.", "values": {"refractive_index_at_long_wavelengths": 2.75, "electronic_permittivity": 7.56, "refractive_index_at_589_nm": 3.01, "refractive_index_at_589_nm_by_polarisation": {"along a": 3.11, "along b": 2.85, "along c": 3.06}, "birefringence_at_long_wavelengths": 0.245, "birefringence_at_589_nm": 0.262, "abbe_number": null, "onset_of_direct_absorption_at_1_per_μm_eV": 1.75, "onset_above_band_gap_eV": 0.13, "onset_of_direct_absorption_at_10_per_μm_eV": 2.84, "direct_absorption_at_589_nm_per_μm": 2.3, "efficiency_of_an_ideal_solar_cell_0.5_μm_thick_by_direct_absorption_percent": 21.5}, "structure": {"cell": {"a": 4.411, "b": 15.417, "c": 11.431}, "sites": [["K", "4c", 0, 0.2431, 0.25], ["Au", "4c", 0, 0.5348, 0.25], ["Pa", "4a", 0, 0, 0], ["Te", "4c", 0, 0.9224, 0.25], ["Te", "8f", 0, 0.3633, 0.5526]], "relaxed_in": "r²SCAN+rVV10", "starting_structure": "a calculated one from the Alexandria database"}, "ground_state": {"method": "r²SCAN+rVV10", "program": "dft", "energy_above_hull_meV_per_atom": 0, "magnetic_order": "antiferromagnetic"}, "notes_on_the_results": {"notes": ["Every transition is moved up by 0.90 eV, which makes the least direct gap 1.66 eV, as in HSE06. The band gap in HSE06 is 1.62 eV, and without phonons nothing is absorbed between the two.", "The transition across r²SCAN+rVV10's least direct gap is forbidden or nearly so: its Kane energy 2|p|²/m is under 0.01 eV. The first transition at that point whose mean Kane energy is 1 eV or more lies 1.96 eV higher.", "Some polarisation reaches 1 per μm at 1.68 eV, and at 2.38 eV all of them do, a spread of 0.70 eV. By axis, it is first reached at 1.79 eV along a, 2.30 eV along b and 1.68 eV along c. In between, the strongest absorption falls back to 0.43 per μm, at 2.16 eV.", "Up to 9 eV, the mean ε₂, smoothed by 0.1 eV, has peaks of 0.48 at 1.9 eV, 10 at 4.6 eV and 8.1 at 6.7 eV.", "Light of 589 nm lies above the direct gap, so the index there is the real part of a complex one, which we haven't tested and which can change fast with the wavelength. The mean index rises by 0.3309 from 656 to 486 nm, for an Abbe number of 6.0, which doesn't count, since the crystal absorbs at or near those wavelengths.", "Sunlight (AM1.5G) offers 24.8 mA/cm² above the band gap of 1.62 eV, of which a film 500 nm thick on a mirror, with no reflection at its front, absorbs 17.8. With only the radiative loss of a perfect absorber with that gap, a film's efficiency would be 21.5%. That is as uncertain as the absorption near the edge.", "The shift exceeds the gap that it corrects, so the strength of the absorption near the edge is uncertain. Where that absorption is strong, the index is uncertain too, even at long wavelengths. In a magnet one shift for all transitions is crude, and those within an ion's own shell, which colour many such crystals, are missing. With Pa, spin–orbit coupling could lower the edge by anything from almost nothing to about 1.2 eV, and no value from this spectrum is corrected for that. If p, d or f levels of Au, Pa and Te form a band edge, spin–orbit coupling mixes them, which can brighten a weak or forbidden transition, though not one that parity forbids, and can shrink the spread between polarisations. r²SCAN+rVV10 misplaces the f levels of Pa, so the transitions from or to them are unreliable.", "The remaining notes are on the crystal's structure and ground state.", "The ground state's moments on protactinium are the spins alone, without the orbital moments that spin–orbit coupling brings. The real moments on protactinium, and their order, may be quite different, or they may vanish.", "The ground state's band edges weren't searched for again with spin–orbit coupling, so its gap with that may be too wide."]}, "run_times": {"this_property": ["HSE06 single point with band energies, with its SCF unconverged (24 atoms, 12 k-points, bands at 8 k-points, spin-polarised): 4.3 min on 32 vCPUs (Intel Xeon).", "HSE06 single point with band energies, 2 runs (24 atoms, 12 k-points, bands at 8 k-points, spin-polarised): 11 to 67 min each on 32 vCPUs.", "PBEsol+U single point, 2 runs (24 atoms, 4 k-points, spin-polarised): 37 s to 12 min each on 4 vCPUs (Intel Xeon).", "PBEsol+U search for the lowest filling of the orbitals (24 atoms, 4 k-points, spin-polarised, light settings): 13 min on 4 vCPUs (Intel Xeon).", "r²SCAN+rVV10 single point with independent-particle optics, with its SCF unconverged (24 atoms, 60 k-points, 182 empty bands, spin-polarised): 5.1 min on 16 vCPUs (AMD EPYC).", "r²SCAN+rVV10 single point with independent-particle optics (24 atoms, 60 k-points, 182 empty bands, k·p interpolation between the k-points, spin-polarised): 81 min on 32 vCPUs (Intel Xeon).", "r²SCAN+rVV10 single point with independent-particle optics (24 atoms, 60 k-points, 1 k-point for the optics, 87 empty bands, spin-polarised): 18 min on 16 vCPUs (AMD EPYC).", "Together these used 95 vCPU-hours."]}}